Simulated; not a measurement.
{"formula": "ScCoIr2B", "space_group": "P4/mmm", "property": "orbital make-up of the electronic states", "method": {"name": "r²SCAN, with Löwdin's projections of the states", "program": "our DFT code", "known_error": "In our tests on 61 crystals, our DFT code and VASP agreed within 0.05 eV on a centre and 1 point on a share nine times in ten, but another choice of orbitals often changes a share by 10 to 60% of itself, and typically moves a centre by 0.1 eV, or by 0.3 for an early metal's d and 0.7 for a metal's p."}, "notes": ["Our DFT code projects the states on free atoms' orbitals, made orthogonal by Löwdin's method, and our own script averages over energy, so counts and shares are approximate.", "A shell's centre is the mean energy of the middle 80% of its filled states, over all its element's atoms, and its marks are the means around their 10% and 90% points. Its count includes its share of the bonds, so a formally empty shell has one too.", "Energies are from the Fermi level, and states are counted down to −12 eV, or −17 for Sc 3d and B 2p. A shell may have gaps between its marks, so its centre is a mean and needn't be a level. Weight in a distant band can pull a mark far out, and the centre too.", "Densities of states are of both spins, and are converged to about 5%, except beside narrow peaks and in dips. Those at the Fermi level are averaged over about 0.1 eV, so beside a steep edge they take in its tail.", "The rest of the states lies in shells that aren't named, such as most elements' outer s, or in no orbital, as between the atoms. Most metals' empty p shells aren't projected on, so their neighbours' counts and shares take in part of that weight.", "The d shell of Sc is wide enough to take in part of the neighbours' states, so its weight in the filled states and at the Fermi level can be too high.", "These states are calculated without spin–orbit coupling, which would split Ir 5d.", "The remaining notes are on the crystal's structure and ground state.", "r²SCAN puts the magnetic metals Cr, Fe and Co too low in energy beside many of their compounds, so one that has been made can seem unstable, most of all where that element is among its competing phases.", "r²SCAN can give a metal moments that are too large, or that the real one lacks, and can choose the wrong order."], "values": {"filled_shells": {"Sc 3d": {"electrons_per_atom": 1.8, "centre_eV": -2.98, "lower_mark_eV": -5.5, "upper_mark_eV": -1.1}, "Co 3d": {"electrons_per_atom": 7.8, "centre_eV": -2.46, "lower_mark_eV": -4.6, "upper_mark_eV": -0.9}, "Ir 5d": {"electrons_per_atom": 8.0, "centre_eV": -3.55, "lower_mark_eV": -6.3, "upper_mark_eV": -1.4}, "B 2p": {"electrons_per_atom": 2.8, "centre_eV": -5.44, "lower_mark_eV": -7.7, "upper_mark_eV": -2.1}}, "states_at_the_fermi_level_per_eV_per_atom": 0.28, "mean_states_per_eV_per_atom_in_ranges_from_the_fermi_level": {"−1.5 to 0 eV": 0.63, "−0.3 to 0 eV": 0.27, "0 to 0.3 eV": 0.27, "0 to 1.5 eV": 0.46}, "shares_at_the_fermi_level_percent": {"Co 3d": 44, "Ir 5d": 30, "B 2p": 10, "Sc 3d": 6, "the rest": 10}, "states_at_the_fermi_level_per_eV_per_atom_of_its_element": {"Sc 3d": 0.088, "Co 3d": 0.62, "Ir 5d": 0.21, "B 2p": 0.14}}, "structure": {"cell": {"a": 4.095, "c": 3.973}, "sites": [["Sc", "1a", 0, 0, 0], ["Co", "1c", 0.5, 0.5, 0], ["Ir", "2e", 0, 0.5, 0.5], ["B", "1d", 0.5, 0.5, 0.5]], "relaxed_in": "r²SCAN", "starting_structure": "a calculated one from the Alexandria database"}, "ground_state": {"method": "r²SCAN", "program": "our DFT code", "energy_above_hull_meV_per_atom": 92, "magnetic_order": "ferromagnetic"}, "notes_on_the_results": {"notes": ["Within 1.5 eV of the Fermi level the density of states, per eV and atom and averaged over about 0.1 eV, is highest (1.45) at −1.15 eV. Within 1.5 eV of the Fermi level it is lowest (0.21) at −0.40 eV."]}, "run_times": {"this_property": ["Our DFT code, r²SCAN single point with density of states (5 atoms, 9×9×9 k-mesh, 4,352-point k-mesh for the density of states, spin-polarised): 15 s on 16 vCPUs (AMD EPYC)."]}}